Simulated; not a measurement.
{"formula": "V2O5", "space_group": "C2/c", "property": "barrier to an ion's migration", "of": {"ion": "O", "charge": -2, "mechanism": "vacancy", "path": "the easiest"}, "method": {"name": "r²SCAN in a supercell, on paths from nudged elastic bands in the learned potential PET-MAD", "program": "The DFT code, with UPET 0.3.1 and ASE 3.30 for the paths", "known_error": "For doubly charged ions in crystals without moments we have compared only four barriers with measurements, which plain r²SCAN missed by 0.1 to 0.3 eV, three of them too low."}, "notes": ["The barrier is the least energy, above the lowest form of one isolated vacancy, at which the hops that were found join into an endless path. The energy to make the vacancy, its binding to other defects, and zero-point motion are left out.", "The supercell has 84 atoms and repeats every 9.9 Å, with the crystal's lattice held. The vacancy is made by removing O²⁻, against a uniform background charge, so no polaron goes with it.", "The potential's own figures and the size corrections come from structures that the learned potential PET-MAD relaxed and DFT didn't. The potential was trained on r²SCAN, and has no notion of charge.", "Each energy has its own size correction, for the strain between the defect and its periodic copies, which the potential finds in a cell of 252 atoms. By a sum over point charges, the charge's interaction with its copies makes the barrier too high by about 0.5 eV divided by the static permittivity, which wasn't calculated.", "An element's sites are numbered in the order in which the structure lists them.", "The search follows a limited number of forms and hops, and can miss a lower path.", "Fixed settings of the search for hops, unless a run says otherwise: BFGS relaxes the defect's forms to 0.015 eV/Å or for 150 steps, whichever comes first. Each hop is first relaxed halfway along, in up to 5 of the roomiest ways past the atoms in between. Only hops that may bear on a barrier, and a few more, get a band, by one of those ways. Another way gets one only if its middle lies below that band's top, so a lower way can be missed. A band starts with 5 to 9 images between its ends, and has springs of 1 eV/Å² and the improved tangent. FIRE moves it to 0.3 eV/Å or for 25 steps, and then, with its top image climbing and looser limits for the others, to 0.04 eV/Å or for 80 steps. A band that passes a resting place is split there. A top image that hasn't settled is then moved on its own, by BFGS. A hop is given up if its ends relax to other places, if over 0.12 eV/Å is left on its top image, or if an atom jumps over 2.2 Å between images. In a larger cell BFGS relaxes each form and saddle to 0.01 eV/Å or for 110 steps, with a saddle kept from moving along its band. Any band still running 120 minutes into the search is stopped, and so is any relaxation at 180 minutes.", "Fixed settings of DFT's correction of a hop: it takes up to 10 quasi-Newton steps, which start from the potential's force constants and move no atom over 0.2 Å. They end once the next is predicted to change the energy by under 0.02 eV, or 0.06 after the last that is allowed, and that change is added. A saddle whose first forces reach 0.15 eV/Å (rms) is also tested by a step off it, if any step is left.", "The remaining notes are on the crystal's structure and ground state.", "A real form can lie above another if it is made at high pressure or temperature. DFT can also misrank two forms, as r²SCAN puts rutile above anatase, and hcp Co above bcc.", "The gap in r²SCAN is typically 20 to 30% too narrow, by our tests."], "caution": "The crystal's structure or ground state is in some doubt; see the notes after the results.", "structure": {"cell": {"a": 11.847, "b": 4.647, "c": 5.344, "beta": 103.82}, "sites": [["V", "8f", 0.1413, 0.239, 0.2401], ["O", "4e", 0, 0.1146, 0.25], ["O", "8f", 0.1094, 0.4378, 0.9822], ["O", "8f", 0.2039, 0.0679, 0.6327]], "relaxed_in": "r²SCAN", "starting_structure": "a calculated one from the Materials Project"}, "values": {"barrier_eV": 0.91, "path_crosses_the_crystal": "along c", "hops_calculated_in_DFT": [{"between": "O2 and O1", "length_Å": 2.62, "saddle_above_the_lowest_form_eV": 0.82}, {"between": "O2 and O2", "length_Å": 2.73, "direction": "in the bc plane", "saddle_above_the_lowest_form_eV": 0.91}, {"between": "O2 and O3", "length_Å": 2.64, "saddle_above_the_lowest_form_eV": 0.94}, {"between": "O3 and O3", "length_Å": 2.61, "saddle_above_the_lowest_form_eV": 1.05}], "neighbours_of_the_moving_ion": {"at_the_limiting_saddle": "1 V at 1.59 Å", "nearest_other_atom_there": "O at 2.43 Å", "nearest_V_there_had_they_not_moved": "1.36 Å", "nearest_V_when_it_is_on_its_lattice_site": "1 at 1.63 Å"}, "size_correction_in_the_barrier_eV": -0.01, "by_the_learned_potential_alone": {"barrier_eV": 0.91, "energies_along_the_limiting_hop_without_size_correction_eV": [0.0, 0.6, 0.92, 0.89, 0.76, 0.35, 0.02], "limiting_hop_bows_by_Å": 0.0}}, "ground_state": {"method": "r²SCAN", "program": "dft", "energy_above_hull_meV_per_atom": 49, "magnetic_order": "none"}, "notes_on_the_results": {"notes": ["As the potential relaxes it, without DFT, the vacancy is lowest at O2. It is 0.50 eV higher at O3 and 0.64 eV higher at O1.", "On the potential's vacancy and saddle, r²SCAN found forces of 0.16 eV/Å (rms). Relaxing them in r²SCAN moved atoms by up to 0.04 Å. That took 1 step for the vacancy and 1 step for the saddle.", "Of 22 candidate hops, the potential has a finished band for 9. With no correction for the cell's size, it has the limiting hop's top at 0.92 eV. The lowest hops that this calculation left to the potential are one from O2 to O3, of 2.51 Å, with its top at 1.12 eV; one from O2 to O3, of 2.64 Å along [102], at 1.18 eV; one from O2 to O3, of 2.60 Å, at 1.41 eV. Those with no finished band include one from O3 to O1, of 2.77 Å along ⟨2 2 −1⟩, whose roughly relaxed middle lies at 1.69 eV.", "Joining hops into one network in all three directions takes 1.05 eV, by a calculation that rests partly on structures which only the potential relaxed.", "In the supercell the potential has 0.92 eV for the saddle that limits its own easiest path, and on the same structures, with no atom moved, a second potential, PET-OMat, has 1.14 eV.", "The remaining notes are on the crystal's structure and ground state.", "The crystal lies 49 meV per atom above another structure of this formula, one from our own calculations in space group P4/n.", "Another structure of this formula, a measured one (COD 2020756) in space group Pmmn, lies 37 meV per atom below the crystal."]}, "run_times": {"this_property": ["The learned potential PET-MAD, relaxations and nudged elastic bands for a vacancy's hops, then single points of the smaller cell in PET-OMat (83 atoms, at least 9 paths, minima and saddles relaxed again with 251 atoms): 16 min on 16 vCPUs (AMD EPYC).", "The learned potential PET-MAD, finite-difference Hessian to precondition DFT's steps, 5 runs (83 atoms): 90 s to 2.0 min each on 4 vCPUs (AMD EPYC), summing to 8.5 min.", "r²SCAN single point, 14 runs (83 atoms, 1 k-point, charged cell): 19 to 25 s each on 4 vCPUs (AMD EPYC), summing to 5.2 min.", "Together these used 5.1 vCPU-hours."]}}